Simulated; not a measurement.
{"formula": "Na4Ni3Sb2O10", "space_group": "C2/m", "property": "effective masses", "method": {"name": "r²SCAN+U without spin–orbit coupling or phonons, as the bare bands' conductivity masses, averaged over each edge's carriers at 300 K", "program": "The DFT code and BoltzTraP2 26.3.1"}, "notes": ["A carrier's mass is the harmonic mean over directions.", "The distance to the next band is the least at one k-point, among the states within 0.1 eV of the edge.", "The masses are averaged over magnetic domains.", "The moments are held in their order, which a real crystal may have lost at 300 K. Another order, even of nearly the same energy, can halve or double a heavy mass.", "Values are capped at 50 mₑ. A heavier mass is only rough, and the interpolation's noise can make it far too light.", "These masses can depend strongly on the U, and with the same U two codes differed by a quarter in one of our tests. Real carriers in such a crystal may hop as small polarons, which are left out.", "The remaining notes are on the crystal's structure and ground state.", "In our tests on oxides of divalent Mn or Ni, the gap in r²SCAN with a U was mostly too narrow, by up to 1.8 eV.", "r²SCAN+U can choose the wrong magnetic order, or give one to a crystal that really has none."], "caution": "Some of these results are doubtful; see the notes after them.", "structure": {"cell": {"a": 5.265, "b": 15.297, "c": 5.646, "beta": 107.07}, "sites": [["Na", "4g", 0, 0.0941, 0], ["Na", "4g", 0, 0.3001, 0], ["Ni", "2c", 0, 0, 0.5], ["Ni", "4h", 0, 0.1998, 0.5], ["Sb", "4h", 0, 0.3969, 0.5], ["O", "4i", 0.2807, 0, 0.3052], ["O", "8j", 0.228, 0.3054, 0.7089], ["O", "8j", 0.2427, 0.1017, 0.6936]], "relaxed_in": "r²SCAN+U (U = 2.4 eV on Ni)", "starting_structure": "a calculated one from the Materials Project"}, "values": {"electron_mass_mₑ": 0.42, "electron_masses_by_direction_mₑ": {"along b": 0.39, "along a": 0.4, "normal to the ab plane": 0.49}, "electron_density_of_states_mass_mₑ": 0.42, "effective_density_of_conduction_states_at_300_K_per_cm3": 6.8e+18, "distance_to_the_next_conduction_band_of_its_spin_eV": 1.32, "hole_mass_mₑ": "over 50", "hole_masses_by_direction_mₑ": {"along b": 36, "at 10° from [10−1]": "over 50", "at 15° from [101]": "over 50"}, "hole_density_of_states_mass_mₑ": 16, "effective_density_of_valence_states_at_300_K_per_cm3": 1.7e+21, "distance_to_the_next_valence_band_of_its_spin_eV": 0.09}, "ground_state": {"method": "r²SCAN+U", "program": "dft", "energy_above_hull_meV_per_atom": 18, "magnetic_order": "antiferromagnetic"}, "notes_on_the_results": {"notes": ["Holes: 36.1 mₑ along b, 110 at 10° from [10−1] and 190 at 15° from [101], with a harmonic mean of 71. Their density-of-states mass, with all bands and valleys, is 16.4 mₑ. At the edge's own wavevector, the next band of its spin lies 0.14 eV lower. Among the states within 0.1 eV of the edge, that vertical distance falls to about 0.09 eV.", "The magnetic cell is twice as large as the crystal's primitive cell. That folds the bands, so the next band can be the same one, brought from another wavevector."], "on_the_method": {"known_error": "We have no test on magnets or on bands as narrow as its holes', whose masses depend strongly on the functional and the U, and whose real carriers often hop as small polarons."}}, "run_times": {"this_property": ["r²SCAN+U single point with band energies, 5 runs (38 atoms, 120 k-points, spin-polarised): from 87 s (bands at 71 k-points) to 6.9 min (bands at 320 k-points) on 16 vCPUs, summing to 16 min.", "BoltzTraP2, band interpolation and Boltzmann transport (38 atoms, 14 bands, 432 irreducible k-points): 10 s on 4 vCPUs (AMD EPYC).", "Together these used 4.4 vCPU-hours."]}}